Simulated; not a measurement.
{"formula": "CsNa2Bi", "space_group": "P-3m1", "property": "electric field gradients and quadrupole couplings", "method": {"name": "r²SCAN+rVV10", "program": "dft", "known_error": "In our tests on 74 crystals, 83 quadrupole couplings of various elements lay typically 10% from the measured ones, and within 25% four times in five, though small ones can be far off."}, "notes": ["The gradients are for atoms at rest. Vzz is the tensor's principal value of largest size. A coupling is the size of eQVzz/h, for the isotope's tabulated quadrupole moment Q (Stone, IAEA, INDC(NDS)-0833, 2021, and for Bi arXiv:2503.19488). A site's number counts its element's sites in the structure's order. The gradients are calculated with harder PAW data than usual, which can change the gradients at elements other than Bi by about a tenth.", "Spin–orbit coupling is left out, which can move the gradients at and beside Bi. In our tests it moved some heavy elements' by next to nothing, and Bi's in Bi₂Se₃ by over half.", "The remaining notes are on the crystal's structure and ground state.", "Without spin–orbit coupling, the gap in r²SCAN+rVV10 of a compound of Pb, Bi or Po can be far wider than the real one, as it is in PbTe and Bi₂Te₃.", "With spin–orbit coupling a gap in r²SCAN+rVV10 is usually too narrow, so it needn't be nearer the real one than the gap without."], "values": {"sites": {"Cs": {"Vzz_1e21_V_per_m2": -1.93, "asymmetry": 0.0, "isotope": "133Cs", "quadrupole_coupling_size_MHz": 0.16, "highest_NQR_line_MHz": 0.034}, "Na1": {"Vzz_1e21_V_per_m2": 1.75, "asymmetry": 0.0, "isotope": "23Na", "quadrupole_coupling_size_MHz": 4.39, "highest_NQR_line_MHz": 2.2}, "Na2": {"Vzz_1e21_V_per_m2": -0.48, "asymmetry": 0.0, "isotope": "23Na", "quadrupole_coupling_size_MHz": 1.21, "highest_NQR_line_MHz": 0.603}, "Bi": {"Vzz_1e21_V_per_m2": 4.03, "asymmetry": 0.0, "Vzz_axis": "along c (towards a neighbouring Na)", "isotope": "209Bi", "quadrupole_coupling_size_MHz": 41.1, "highest_NQR_line_MHz": 6.85}}}, "structure": {"cell": {"a": 5.578, "c": 11.332}, "sites": [["Cs", "2d", "1/3", "2/3", 0.1001], ["Na", "2c", 0, 0, 0.3192], ["Na", "2d", "1/3", "2/3", 0.429], ["Bi", "2d", "1/3", "2/3", 0.7108]], "relaxed_in": "r²SCAN+rVV10", "starting_structure": "a guess, made by putting other elements into another crystal's structure, and relaxing or resizing it with learned potentials"}, "ground_state": {"method": "r²SCAN+rVV10", "program": "dft", "energy_above_hull_meV_per_atom": 5, "magnetic_order": "none"}, "notes_on_the_results": {"notes": ["By Löwdin's projections, Bi's p orbital along the axis of Vzz holds 1.45 electrons, and the two across it 1.46 each on average. These counts move charge from anions to cations, so they compare only between sites with like neighbours, and to about 0.03 electron. In our tests an imbalance of under 0.2 electron followed the gradient poorly."]}, "run_times": {"this_property": ["r²SCAN+rVV10 single point with electric field gradients (8 atoms, 196 k-points, 800 eV cutoff): 60 s on 4 vCPUs (Intel Xeon).", "r²SCAN+rVV10 single point (8 atoms, 196 k-points): 29 s on 4 vCPUs (Intel Xeon).", "Together these used 5.9 vCPU-minutes."]}}